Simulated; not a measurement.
{"material": "amorphous SiO₂/largely crystalline HfO₂ with an oxide layer of 50% La and 50% Mo", "family": "dipole layers between amorphous silica and largely crystalline hafnia", "design": {"dopant": "La", "codopant": "Mo", "share": 50}, "added_cations_1e14_per_cm2": {"La": 3.63, "Mo": 3.63}, "method": "Learned potentials made this structure. NEP89 quenched the two films, and PET-MAD relaxed them, and then, with every mass set to 25 u, melted the middle of the stack at 5000 K, held it at 3200 K for 4.5 ps, cooled it to 1400 K in 9 ps and then to 100 K, and relaxed it. r²SCAN at 500 eV (PAW, Γ point, dipole correction) then relaxed it for up to 12 steps, towards 0.12 eV/Å. Atoms tagged 0 stayed where the potentials put them, and those tagged 2 moved as one body. The undoped stacks' and crystalline oxides' values were calculated beforehand in the DFT code, with the same PAW files. A threshold shift is the vacuum step of a blank, which is the same stack with a layer of HfO₂, less this stack's.", "check_against_measurements": "This method missed its check: for six elements, differences between mean shifts were 0.32 V off, where 0.25 was allowed and predicting no change gives 0.44. That supports a large change's direction, and not its size. The other quantities are unchecked. No measured shift was compared for Mo.", "limits": "There is no silicon channel, gate metal or fixed charge, and the layer was put at the interface by hand. The potentials have no explicit long-range electrostatics. PET-MAD's energies favour large dipoles more than r²SCAN's do, so it probably exaggerates differences between layers. The slab's free faces can set its gap. The melt's height is fixed by an assumed volume for each oxide, which the added thickness mostly repeats.", "note": "This is one small glass. Its step scatters from glass to glass by 0.6 to 1.2 V, depending on the layer, so only the mean of many is a prediction. A state's shares are as the DFT code divides it among the atoms, and another division would give other shares.", "zero_of_the_shifts": "The blank only adds HfO₂ to HfO₂, which should shift nothing, yet its vacuum step lies 0.26 ± 0.05 V from that of the stack with no layer, for an unknown cause. So the zero of these shifts is unsure by about that much, and those from the blank were mostly more negative than the measured ones.", "threshold_shift_of_all_cells_V": {"mean": -0.446, "standard_error": 0.066, "cells": 127, "mean_from_the_stack_with_no_layer": -0.179}, "r2SCAN": {"vacuum_step_hafnia_less_silica_eV": -0.687, "slab_gap_eV": 2.059, "highest_filled_state_shares": {"O": 0.95, "Si": 0.0, "Hf": 0.04, "La": 0.01, "Mo": 0.0}, "lowest_empty_state_shares": {"O": 0.39, "Si": 0.0, "Hf": 0.02, "La": 0.01, "Mo": 0.57}, "threshold_shift_V": -0.728, "largest_force_left_eV_per_angstrom": 0.114, "dopants": {"La": {"effective_coordination_number": 4.74, "oxygen_bond_angstrom": 2.387, "share_of_its_oxygens_on_Si": 0.28, "share_of_its_oxygens_on_Hf": 0.39}, "Mo": {"effective_coordination_number": 3.96, "oxygen_bond_angstrom": 1.785, "share_of_its_oxygens_on_Si": 0.24, "share_of_its_oxygens_on_Hf": 0.29}}, "Si_O_Si_bridges": 44, "oxygens_on_one_Si": 8, "O_O_bonds": 0}, "structure_from_the_learned_potentials": {"cell_angstrom": [10.5, 10.5, 30.0], "elements": "O O O O O Si Si O Si Si Si O Si Si O O O Si O Si Si O O Si Si Si O O O O O Si O O O O O O O O Si O O O Si O O O O O O O O Si O O O Si Si O Si Si Si O Si O Si O O O O O Hf O O O Hf O Hf O O O O O O O Hf O O O Hf Hf O O O O Hf O O O O O O Hf Hf O Hf O Hf O O Hf O O Hf Hf O O Hf O Hf O Hf O Hf O Hf O O Hf O Hf O O Hf O O O O O O O Hf Hf La Mo O O O Mo O O O O O O O Mo O O O O La O Mo La La O O O", "tags": "10101100000011110010110100110001001100111010000101011100101101001011011021122222121211221221222121211111111222211122211221121112221212122121121111111111111111111111111111", "positions_angstrom": [[9.581, 7.824, 10.952], [6.463, 9.793, 5.196], [7.403, 6.821, 12.249], [7.145, 3.904, 5.577], [6.229, 10.292, 12.533], [9.352, 0.783, 8.943], [5.062, 9.721, 6.034], [4.737, 3.018, 6.12], [2.286, 0.317, 6.113], [1.471, 7.931, 7.382], [6.609, 5.971, 8.469], [3.157, 4.156, 7.85], [2.483, 10.23, 11.295], [8.831, 7.614, 12.407], [1.104, 8.051, 9.001], [4.914, 5.658, 11.952], [5.326, 6.929, 8.094], [5.747, 4.28, 6.311], [9.457, 4.132, 13.755], [3.699, 2.698, 7.309], [0.228, 8.7, 10.215], [4.817, 1.251, 10.886], [3.79, 0.089, 5.477], [6.558, 5.603, 11.604], [8.681, 3.822, 6.144], [6.807, 9.943, 8.463], [9.973, 10.027, 9.712], [3.917, 9.485, 11.724], [4.597, 8.189, 5.924], [6.177, 4.528, 7.862], [0.676, 4.201, 8.488], [3.656, 1.582, 9.79], [8.748, 3.639, 7.764], [8.982, 10.395, 5.257], [1.311, 9.144, 11.384], [9.256, 0.611, 19.067], [1.889, 9.407, 6.825], [8.011, 6.479, 7.748], [9.84, 2.142, 9.634], [7.724, 0.713, 8.92], [2.186, 4.144, 9.155], [4.516, 2.015, 8.528], [2.184, 1.058, 12.207], [9.978, 0.842, 7.473], [9.97, 1.032, 5.857], [5.452, 10.163, 7.573], [8.366, 7.775, 5.434], [2.501, 2.722, 9.933], [2.732, 6.909, 7.13], [2.469, 6.168, 12.678], [0.962, 0.732, 5.249], [8.381, 9.002, 13.133], [2.758, 0.214, 9.765], [3.325, 5.145, 11.767], [9.45, 2.54, 5.497], [2.49, 1.681, 6.987], [7.092, 10.419, 15.082], [7.912, 9.303, 5.775], [5.362, 10.243, 11.206], [6.123, 9.516, 9.937], [9.066, 6.73, 6.488], [6.965, 9.521, 13.771], [4.341, 6.862, 6.785], [4.889, 5.607, 5.88], [1.844, 2.637, 12.523], [9.337, 5.275, 5.807], [9.728, 3.662, 9.065], [8.7, 1.92, 12.286], [0.046, 7.358, 6.818], [2.737, 5.235, 10.234], [9.222, 4.455, 10.378], [7.828, 9.237, 7.408], [9.65, 9.384, 23.264], [6.906, 2.439, 20.84], [1.201, 0.965, 19.768], [0.262, 0.634, 22.985], [6.981, 7.634, 24.355], [5.83, 2.384, 24.794], [4.39, 2.382, 23.275], [3.022, 9.376, 24.737], [9.417, 9.388, 21.12], [0.578, 5.884, 24.8], [9.455, 2.432, 21.051], [5.83, 5.887, 24.794], [6.003, 8.245, 14.237], [5.519, 9.193, 17.207], [6.982, 4.135, 24.36], [3.02, 5.879, 24.748], [7.854, 2.577, 17.042], [0.263, 4.132, 22.988], [9.647, 2.384, 23.267], [2.956, 7.625, 20.748], [2.985, 0.632, 22.789], [5.51, 4.132, 22.979], [3.021, 2.374, 24.753], [6.9, 9.324, 20.818], [9.648, 5.884, 23.263], [3.702, 2.394, 21.055], [0.578, 2.381, 24.804], [3.114, 1.02, 16.097], [4.006, 0.264, 18.952], [6.683, 4.34, 18.865], [9.307, 4.207, 19.013], [3.288, 5.445, 17.118], [0.193, 5.731, 19.33], [1.514, 8.309, 14.843], [2.988, 0.533, 20.564], [5.512, 7.63, 22.969], [4.393, 5.88, 23.274], [2.988, 7.62, 22.789], [8.269, 2.388, 24.732], [8.137, 7.616, 20.628], [0.601, 2.2, 17.206], [6.916, 5.89, 20.863], [1.73, 7.629, 24.374], [1.728, 4.129, 24.38], [8.238, 4.134, 22.775], [1.448, 5.991, 17.727], [5.482, 5.997, 19.38], [8.238, 0.638, 22.775], [6.979, 0.635, 24.358], [9.447, 5.857, 21.102], [5.459, 9.349, 19.271], [8.269, 9.385, 24.725], [7.804, 0.69, 20.579], [4.223, 5.861, 21.161], [2.924, 4.218, 20.651], [2.985, 4.122, 22.796], [0.579, 9.382, 24.802], [4.395, 9.38, 23.266], [7.861, 5.345, 16.228], [1.73, 0.63, 24.376], [1.687, 6.08, 20.623], [0.266, 7.635, 22.98], [7.961, 4.096, 20.667], [5.83, 9.384, 24.788], [8.27, 5.888, 24.727], [5.31, 6.034, 17.258], [8.24, 7.632, 22.773], [9.738, 7.637, 19.184], [3.146, 6.248, 15.316], [5.508, 0.634, 22.973], [10.36, 2.381, 19.203], [0.078, 9.59, 19.468], [3.77, 7.766, 13.85], [1.817, 2.133, 15.91], [0.57, 3.341, 11.86], [6.852, 7.576, 18.951], [9.868, 6.848, 13.351], [9.062, 3.551, 12.15], [7.228, 4.224, 12.088], [1.52, 2.726, 14.151], [4.144, 7.592, 19.159], [6.702, 5.857, 10.032], [6.642, 0.473, 18.896], [0.957, 9.377, 17.556], [3.886, 4.641, 18.951], [6.951, 4.062, 17.048], [2.606, 3.684, 16.343], [5.478, 3.452, 16.297], [1.711, 9.14, 20.504], [3.157, 3.619, 12.344], [0.808, 5.675, 14.392], [1.253, 3.781, 19.68], [0.437, 9.318, 15.854], [5.838, 0.918, 16.749], [6.971, 7.678, 16.467], [9.351, 8.602, 15.91], [4.204, 9.366, 21.151], [0.519, 0.474, 15.248]]}, "structure_after_r2SCAN": {"cell_angstrom": [10.5, 10.5, 30.0], "elements": "O O O O O Si Si O Si Si Si O Si Si O O O Si O Si Si O O Si Si Si O O O O O Si O O O O O O O O Si O O O Si O O O O O O O O Si O O O Si Si O Si Si Si O Si O Si O O O O O Hf O O O Hf O Hf O O O O O O O Hf O O O Hf Hf O O O O Hf O O O O O O Hf Hf O Hf O Hf O O Hf O O Hf Hf O O Hf O Hf O Hf O Hf O Hf O O Hf O Hf O O Hf O O O O O O O Hf Hf La Mo O O O Mo O O O O O O O Mo O O O O La O Mo La La O O O", "tags": "10101100000011110010110100110001001100111010000101011100101101001011011021122222121211221221222121211111111222211122211221121112221212122121121111111111111111111111111111", "positions_angstrom": [[9.653, 7.738, 10.936], [6.463, 9.793, 5.196], [7.509, 6.729, 12.268], [7.145, 3.904, 5.577], [6.314, 10.265, 12.47], [9.356, 0.765, 8.948], [5.062, 9.721, 6.034], [4.737, 3.018, 6.12], [2.286, 0.317, 6.113], [1.471, 7.931, 7.382], [6.609, 5.971, 8.469], [3.157, 4.156, 7.85], [2.534, 10.176, 11.276], [8.934, 7.548, 12.407], [1.126, 8.047, 8.991], [5.0, 5.596, 11.931], [5.326, 6.929, 8.094], [5.747, 4.28, 6.311], [9.577, 4.104, 13.714], [3.699, 2.698, 7.309], [0.251, 8.678, 10.211], [4.84, 1.217, 10.862], [3.79, 0.089, 5.477], [6.656, 5.529, 11.592], [8.681, 3.822, 6.144], [6.807, 9.943, 8.463], [9.965, 9.995, 9.709], [3.974, 9.438, 11.691], [4.597, 8.189, 5.924], [6.177, 4.528, 7.862], [0.676, 4.201, 8.488], [3.662, 1.548, 9.779], [8.748, 3.639, 7.764], [8.982, 10.395, 5.257], [1.342, 9.118, 11.365], [10.042, 0.578, 19.043], [1.889, 9.407, 6.825], [8.011, 6.479, 7.748], [9.834, 2.132, 9.631], [7.726, 0.712, 8.917], [2.188, 4.116, 9.153], [4.516, 2.015, 8.528], [2.259, 1.002, 12.187], [9.978, 0.842, 7.473], [9.97, 1.032, 5.857], [5.452, 10.163, 7.573], [8.366, 7.775, 5.434], [2.482, 2.669, 9.885], [2.732, 6.909, 7.13], [2.558, 6.021, 12.705], [0.962, 0.732, 5.249], [8.509, 8.979, 13.053], [2.795, 0.163, 9.742], [3.412, 5.051, 11.747], [9.45, 2.54, 5.497], [2.49, 1.681, 6.987], [7.34, 10.545, 14.949], [7.912, 9.303, 5.775], [5.4, 10.217, 11.183], [6.144, 9.475, 9.915], [9.066, 6.73, 6.488], [7.132, 9.582, 13.709], [4.341, 6.862, 6.785], [4.889, 5.607, 5.88], [1.937, 2.583, 12.499], [9.337, 5.275, 5.807], [9.733, 3.657, 9.066], [8.799, 1.862, 12.317], [0.046, 7.358, 6.818], [2.788, 5.185, 10.231], [9.283, 4.455, 10.389], [7.828, 9.237, 7.408], [10.477, 9.367, 23.205], [7.716, 2.472, 20.763], [2.01, 0.924, 19.693], [1.09, 0.617, 22.925], [7.808, 7.616, 24.296], [6.657, 2.367, 24.735], [5.217, 2.365, 23.215], [3.849, 9.358, 24.677], [10.261, 9.335, 21.066], [1.405, 5.867, 24.741], [10.255, 2.404, 21.007], [6.657, 5.87, 24.735], [6.243, 8.296, 14.25], [6.231, 9.224, 17.228], [7.809, 4.118, 24.301], [3.848, 5.862, 24.689], [8.162, 2.631, 16.737], [1.09, 4.115, 22.928], [10.474, 2.367, 23.208], [3.762, 7.607, 20.7], [3.812, 0.615, 22.73], [6.337, 4.115, 22.919], [3.848, 2.357, 24.694], [7.748, 9.293, 20.782], [10.476, 5.867, 23.204], [4.516, 2.372, 20.992], [1.405, 2.364, 24.745], [3.593, 0.85, 15.864], [4.791, 0.275, 18.876], [7.497, 4.387, 18.718], [10.122, 4.158, 18.936], [4.095, 5.137, 16.933], [1.03, 5.669, 19.23], [1.886, 8.029, 14.811], [3.795, 0.52, 20.504], [6.338, 7.613, 22.91], [5.22, 5.863, 23.214], [3.815, 7.603, 22.729], [9.096, 2.371, 24.673], [8.974, 7.582, 20.549], [1.136, 1.976, 17.133], [7.725, 5.876, 20.781], [2.557, 7.612, 24.314], [2.555, 4.112, 24.321], [9.065, 4.117, 22.716], [2.228, 5.738, 17.604], [6.256, 6.002, 19.329], [9.065, 0.621, 22.716], [7.806, 0.618, 24.298], [10.263, 5.816, 21.037], [6.291, 9.337, 19.277], [9.096, 9.368, 24.666], [8.597, 0.697, 20.526], [5.045, 5.845, 21.103], [3.744, 4.195, 20.594], [3.812, 4.105, 22.737], [1.406, 9.365, 24.742], [5.222, 9.363, 23.207], [8.38, 5.35, 16.017], [2.557, 0.613, 24.316], [2.519, 6.064, 20.508], [1.093, 7.618, 22.92], [8.787, 4.105, 20.599], [6.657, 9.367, 24.728], [9.097, 5.871, 24.668], [6.036, 5.998, 17.185], [9.067, 7.615, 22.713], [10.589, 7.587, 19.129], [3.806, 6.047, 15.22], [6.335, 0.617, 22.913], [11.165, 2.343, 19.189], [0.884, 9.567, 19.421], [4.11, 7.595, 13.749], [2.276, 1.97, 15.781], [0.66, 3.274, 11.835], [7.647, 7.572, 18.876], [9.973, 6.82, 13.386], [9.15, 3.489, 12.141], [7.294, 4.131, 12.058], [1.691, 2.709, 14.129], [4.973, 7.603, 19.143], [6.752, 5.847, 10.026], [7.389, 0.497, 18.893], [1.62, 9.331, 17.434], [4.685, 4.612, 18.893], [7.39, 4.172, 16.898], [3.104, 3.469, 16.204], [5.736, 3.598, 16.366], [2.542, 9.121, 20.408], [3.288, 3.504, 12.254], [0.958, 5.616, 14.404], [2.064, 3.718, 19.667], [0.951, 9.202, 15.801], [6.224, 0.956, 16.805], [7.521, 7.714, 16.325], [9.834, 8.582, 15.967], [5.028, 9.374, 21.091], [1.042, 0.294, 15.058]]}, "run_times": ["melt and quench of 2 cells with the learned potential PET-MAD, 64 runs (170 atoms): 2,538 to 6,444 s each on 4 vCPUs (AMD EPYC, Intel Xeon).", "r²SCAN relaxation, 128 runs (170 atoms): 143 to 1,009 s each on 16 vCPUs (AMD EPYC, Intel Xeon).", "HSE06 single point, 4 runs (170 atoms): 505 to 1,265 s each on 16 vCPUs (AMD EPYC, Intel Xeon)."]}